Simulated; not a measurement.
{"formula": "Ba2Cu2HfSe5", "space_group": "C2/m", "property": "dielectric response", "method": {"name": "r²SCAN perturbation theory for the field, and r²SCAN+rVV10 finite displacements for the vibrations, at 0 K", "program": "dft"}, "notes": ["Our six compounds of Cu had electronic permittivities 15 to 38% too high.", "The indices and the reflectance, at normal incidence, hold well below the gap and above the vibrations, and the polarisability is by Clausius and Mossotti's relation. A single permittivity is a mean over directions, and the single index and the reflectance follow from the mean electronic permittivity. The principal indices are listed lowest first, and the birefringence is their spread.", "Tensors have x along a and y in the plane of a and b, and a Born tensor is that of the atom at its site's listed position, with a row for each direction of the field. An element's sites are numbered in the structure's order.", "The listed frequencies are harmonic, at Γ and transverse, with each degenerate set given once. Stability away from Γ wasn't calculated.", "The values leave out spin–orbit coupling.", "The remaining notes are on the crystal's structure and ground state.", "r²SCAN+rVV10 puts Cu's and Ag's filled d levels too high, so such a compound's gap is typically 0.6 to 1.1 eV too narrow, and can close."], "caution": "Some of these results are doubtful; see the notes after them.", "values": {"static_permittivity": 27.3, "electronic_permittivity": 8.56, "ionic_permittivity": 18.8, "refractive_index": 2.93, "principal_refractive_indices": [2.648, 3.044, 3.064], "birefringence": 0.415, "reflectance_below_the_gap": 0.241, "electronic_polarisability_Å3_per_formula_unit": 42.0, "static_permittivity_tensor": [[14.5, 0, -0.8], [0, 47.7, 0], [-0.8, 0, 19.7]], "electronic_permittivity_tensor": [[7.32, 0, -0.78], [0, 9.39, 0], [-0.78, 0, 8.96]], "born_charges_e": [{"site": "Ba", "mean": 2.95, "tensor": [[3.5, 0, 0.45], [0, 2.57, 0], [0.63, 0, 2.79]]}, {"site": "Cu", "mean": 0.53, "tensor": [[0.56, 0, -0.23], [0, 0.41, 0], [-0.59, 0, 0.62]]}, {"site": "Hf", "mean": 5.17, "tensor": [[2.56, 0, -0.12], [0, 7.33, 0], [0.16, 0, 5.62]]}, {"site": "Se1", "mean": -2.5, "tensor": [[-2.4, 0, -0.21], [0, -2.07, 0], [0.21, 0, -3.03]]}, {"site": "Se2", "mean": -2.26, "tensor": [[-1.85, 0, -0.23], [0, -1.85, 0], [-0.5, 0, -3.08]]}, {"site": "Se3", "mean": -2.56, "tensor": [[-2.28, 0, 0.18], [0, -3.76, 0], [0.28, 0, -1.63]]}], "infrared_active_frequencies_cm-1": [33, 55, 63, 77, 78, 82, 95, 138, 140, 148, 164, 179, 198, 202, 216], "permittivity_that_each_adds": [5.84, 1.16, 0.05, 0.44, 6.2, 0.73, 0.79, 0.58, 1.62, 0.13, 0.83, 0.16, 0.07, 0.11, 0.05], "other_optical_frequencies_cm-1": [57, 59, 90, 91, 102, 126, 134, 145, 163, 184, 200, 203], "highest_polar_longitudinal_frequency_cm-1": 219}, "structure": {"cell": {"a": 14.04, "b": 4.093, "c": 9.504, "beta": 115.76}, "sites": [["Ba", "4i", 0.1759, 0, 0.7024], ["Cu", "4i", 0.4499, 0, 0.7147], ["Hf", "2a", 0, 0, 0], ["Se", "2d", 0, 0.5, 0.5], ["Se", "4i", 0.1454, 0, 0.2996], ["Se", "4i", 0.3864, 0, 0.0511]], "relaxed_in": "r²SCAN+rVV10", "starting_structure": "a calculated one, made by putting other elements into a structure from the Materials Project or the Crystallography Open Database and relaxing it with the learned potential PET-OMat"}, "ground_state": {"method": "r²SCAN+rVV10", "program": "dft", "energy_above_hull_meV_per_atom": 0, "magnetic_order": "none"}, "notes_on_the_results": {"notes": ["The least direct gap is only 0.44 eV in r²SCAN+rVV10, whose gaps are usually too narrow, so the electronic permittivity and the figures that grow with it may be too large. In our tests r²SCAN's ε∞ was 7% above measurement in GaAs, but 29% in Cu₂O, whose band edge has d states.", "Of the 18.8 that the ions add to the mean permittivity, 6.20 comes from the vibration at 78 cm⁻¹ (kinetic energy 81% Se and 13% Hf), 5.84 from that at 33 cm⁻¹ (63% Hf, 18% Cu and 13% Se) and 1.62 from that at 140 cm⁻¹ (51% Se and 41% Hf). The polar vibrations' mean frequency, weighted by what each adds and taken over inverse squares, is 51 cm⁻¹.", "The lowest optical vibration's kinetic energy is 63% Hf, 18% Cu and 13% Se, and the highest one's 73% Se and 23% Cu.", "With so narrow a gap the electronic permittivity can be far off.", "The structure's symmetry forbids piezoelectricity."], "on_the_method": {"known_error": "In our tests against measurements, in r²SCAN, electronic permittivities over 5, in transition metals' compounds, were typically 16% too high (12 crystals), and static ones from 20 to 40 were 16% off (20, mostly measured at room temperature)."}}, "run_times": {"this_property": ["r²SCAN+rVV10 finite-difference Γ-point phonons with their ground state (10 atoms, 189 k-points): 3.8 min on 16 vCPUs (Intel Xeon).", "r²SCAN DFPT permittivity and Born charges with their ground state (10 atoms, 189 k-points, 750-point k-mesh for the density and further k-points of its own for the field's response): 4.0 min on 16 vCPUs (Intel Xeon).", "Together these used 2.1 vCPU-hours."]}}